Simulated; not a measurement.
{"formula": "C13H11ClN2O2", "space_group": "P-1", "property": "orbital make-up of the electronic states", "method": {"name": "r²SCAN+rVV10, with Löwdin's projections of the states", "program": "our DFT code", "known_error": "In our tests on 61 crystals, our DFT code and VASP agreed within 0.05 eV on a centre and 1 point on a share nine times in ten, but another choice of orbitals often changes a share by 10 to 60% of itself, and typically moves a centre by 0.1 eV, or by 0.3 for an early metal's d and 0.7 for a metal's p."}, "notes": ["Our DFT code projects the states on free atoms' orbitals, made orthogonal by Löwdin's method, and our own script averages over energy, so counts and shares are approximate.", "A shell's centre is the mean energy of the middle 80% of its filled states, over all its element's atoms, and its marks are the means around their 10% and 90% points. Its count includes its share of the bonds, so a formally empty shell has one too.", "Energies are from the valence-band top, and states are counted down to −12 eV. A shell may have gaps between its marks, so its centre is a mean and needn't be a level. Weight in a distant band can pull a mark far out, and the centre too.", "The shares of the highest filled and the lowest empty state are means over any states that are degenerate with them. Those within 0.3 eV can differ, since a flatter band nearby can outweigh that state.", "The rest of the states lies in shells that aren't named, such as most elements' outer s, or in no orbital, as between the atoms.", "The remaining notes are on the crystal's structure and ground state.", "A measured crystal that otherwise matches it is reported with a distortion to a lower symmetry, which the calculated one lacks."], "caution": "Some of these results are doubtful; see the notes after them.", "structure": {"cell": {"a": 4.682, "b": 8.23, "c": 15.82, "alpha": 75.84, "beta": 85.07, "gamma": 80.47}, "sites": [["C", "2i", 0.0067, 0.1387, 0.384], ["C", "2i", 0.0436, 0.8977, 0.1263], ["C", "2i", 0.0599, 0.4178, 0.8801], ["C", "2i", 0.1014, 0.4655, 0.3718], ["C", "2i", 0.1019, 0.6068, 0.5698], ["C", "2i", 0.1423, 0.6609, 0.0617], ["C", "2i", 0.1602, 0.1772, 0.8149], ["C", "2i", 0.1989, 0.82, 0.0644], ["C", "2i", 0.2137, 0.2052, 0.3244], ["C", "2i", 0.2147, 0.3379, 0.8174], ["C", "2i", 0.2656, 0.3714, 0.3164], ["C", "2i", 0.4276, 0.4124, 0.754], ["C", "2i", 0.4795, 0.439, 0.2514], ["H", "2i", 0.0469, 0.9878, 0.6076], ["H", "2i", 0.0923, 0.5445, 0.8815], ["H", "2i", 0.1231, 0.5958, 0.3687], ["H", "2i", 0.2394, 0.5395, 0.5271], ["H", "2i", 0.2605, 0.5974, 0.0139], ["H", "2i", 0.2712, 0.1144, 0.7659], ["H", "2i", 0.3031, 0.8117, 0.5182], ["H", "2i", 0.3394, 0.1264, 0.2847], ["H", "2i", 0.3576, 0.8822, 0.0199], ["H", "2i", 0.4337, 0.6398, 0.7934], ["H", "2i", 0.4894, 0.6622, 0.2933], ["O", "2i", 0.0902, 0.8508, 0.8312], ["O", "2i", 0.3106, 0.1199, 0.0914], ["N", "2i", 0.0922, 0.0669, 0.1291], ["N", "2i", 0.1459, 0.7657, 0.5653], ["Cl", "2i", 0.4117, 0.1881, 0.5862]], "relaxed_in": "r²SCAN+rVV10", "starting_structure": "a measured one from the Crystallography Open Database"}, "values": {"filled_shells": {"C 2p": {"electrons_per_atom": 2.8, "centre_eV": -5.04, "lower_mark_eV": -9.5, "upper_mark_eV": -1.4}, "H 1s": {"electrons_per_atom": 0.7, "centre_eV": -6.08, "lower_mark_eV": -9.9, "upper_mark_eV": -3.6}, "O 2p": {"electrons_per_atom": 4.3, "centre_eV": -4.07, "lower_mark_eV": -8.8, "upper_mark_eV": -1.8}, "N 2p": {"electrons_per_atom": 2.6, "centre_eV": -7.35, "lower_mark_eV": -10.3, "upper_mark_eV": -3.1}, "Cl 3p": {"electrons_per_atom": 5.7, "centre_eV": -0.45, "lower_mark_eV": -0.8, "upper_mark_eV": -0.2}}, "shares_within_0.3_eV_of_the_valence_band_top_percent": {"Cl 3p": 62, "C 2p": 35, "N 2p": 2, "the rest": 1}, "shares_within_0.3_eV_of_the_conduction_band_bottom_percent": {"O 2p": 39, "C 2p": 33, "N 2p": 25, "the rest": 3}, "shares_of_the_highest_filled_state_percent": {"C 2p": 85, "Cl 3p": 10, "N 2p": 3, "O 2p": 1, "the rest": 1}, "shares_of_the_lowest_empty_state_percent": {"C 2p": 39, "O 2p": 35, "N 2p": 23, "the rest": 3}}, "ground_state": {"method": "r²SCAN+rVV10", "program": "our DFT code", "energy_above_hull_meV_per_atom": 335, "magnetic_order": "none"}, "notes_on_the_results": {"notes": ["What a shell has below the lowest energy that is counted, as in the 2s bands of N, O and F, is left out, so its count can be short. That limit may run through a band here, so the marks and centres of N 2p may depend on it.", "The remaining notes are on the crystal's structure and ground state.", "The crystal's relaxation began in space group P1 with 58 atoms in the primitive cell, and ended within 0.03 Å of the higher symmetry of space group P-1.", "In our tests on crystals of molecules, so narrow a gap in r²SCAN+rVV10 was typically 25 to 40% narrower than HSE06's, which may itself be too narrow."]}, "run_times": {"this_property": ["Our DFT code, r²SCAN+rVV10 single point with density of states (58 atoms, 72 k-points, 336-point k-mesh for the density of states): 2.5 min on 16 vCPUs (AMD EPYC)."]}}